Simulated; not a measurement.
{"formula": "BaInSiH", "space_group": "P3m1", "property": "spin–orbit splittings at the band edges", "method": {"name": "r²SCAN with spin–orbit coupling", "program": "dft", "known_error": "In our tests on 11 semiconductors with no atom heavier than tellurium, r²SCAN's split-off energies were typically 5% under the measured ones (in Carrier and Wei, arXiv:cond-mat/0403409), while its gaps are usually too narrow, and its spin splittings have had only one test against measurement (Sakano et al., arXiv:1205.3005)."}, "notes": ["The bands, and so the gap, were made self-consistent with spin–orbit coupling, with no atom moved.", "Coordinates of k are in the reciprocal axes of the conventional cell."], "structure": {"cell": {"a": 4.499, "c": 5.351}, "sites": [["Ba", "1a", 0, 0, 0], ["In", "1b", "1/3", "2/3", 0.4682], ["Si", "1c", "2/3", "1/3", 0.5671], ["H", "1b", "1/3", "2/3", 0.1016]], "relaxed_in": "r²SCAN", "starting_structure": "a calculated one, made by putting other elements into a structure from the Materials Project or the Crystallography Open Database and relaxing it with the learned potential PET-OMat"}, "values": {"r²SCAN_gap_without_the_coupling_eV": 0.8, "r²SCAN_gap_with_the_coupling_eV": 0.74, "valence_top_at": "A", "conduction_bottom_at": "near k = (0.49, 0.01, 0)", "valence_spin_splitting_meV": 0, "valence_spin_splitting_coefficient_α_eV_Å": "under 0.05", "conduction_spin_splitting_meV": 11, "conduction_spin_splitting_coefficient_α_eV_Å": 0.57}, "ground_state": {"method": "r²SCAN", "program": "dft", "energy_above_hull_meV_per_atom": 12, "magnetic_order": "none"}, "notes_on_the_results": {"notes": ["Without the coupling, the valence edge at A has three levels within 71 meV. With it, the second pair of levels there lies 121 meV lower than the first, and the third 132 meV lower. The closest fit to one threefold level has a split-off energy of 68 meV. That doesn't count as a value, since the fit misses one of the levels by 54 meV.", "Without the coupling, the conduction edge isn't a threefold level that lies clear of the other bands, so it gets no split-off energy.", "Spins at the valence edge: the band's two branches lie within 1 meV of each other. Near A they have no splitting that is linear in k, or one with a coefficient under 0.05 eV Å. The fit gives about 0.005, which is too small to be resolved here.", "Spins at the conduction edge: the band's two branches lie 11 meV apart. The edge lies 0.012 Å⁻¹ from M, where time reversal makes them meet, and 3.3 meV lower than the band there. Near M they part by 2αk, with a linear coefficient α of 0.57 eV Å along [0 1 0] and next to nothing across it. The spins keep mostly to one axis, along [2 1 −1]. Their component along it makes up 100% of their squared length, with each direction of k weighted by its splitting squared. The points that are equivalent to it, or nearly, have other axes, and over them all the share is 34%. Rashba's pattern makes up 50% of the spins' squared length, with the same weights.", "The remaining notes are on the crystal's structure and ground state.", "At its size, the gap in r²SCAN is typically 20 to 40% too narrow, by our tests, and can be under half the real one."]}, "run_times": {"this_property": ["r²SCAN+SOC single point with band energies (4 atoms, 144 k-points, with a search for the band edges over many further k-points): 4 s on 16 vCPUs (AMD EPYC)."]}}